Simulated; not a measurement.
{"formula": "Rb2PdCl4", "space_group": "P4/mmm", "property": "Bader charges", "method": {"name": "r²SCAN+rVV10, with Bader's analysis of the density", "program": "our DFT code", "known_error": "In our tests on over 100 crystals, our DFT code's and VASP's mean charges of an element differed by 0.01 e in the median, and by about 0.3 e at most, in perchlorates, where our DFT code's match a calculation with all the electrons."}, "notes": ["A Bader charge is not an oxidation state: in a salt it's usually smaller, and in an alloy it also counts how the atoms share the space.", "Our own script averages the atoms' charges, and gives any maximum of the density on a bond between two like atoms of a non-metal or metalloid to those atoms.", "The remaining notes are on the crystal's structure and ground state.", "In our tests on compounds of Rh, Ir, Pd, Pt or Au with oxygen or a halogen, the gap in r²SCAN+rVV10 was typically 30 to 50% narrower than HSE06's, which may itself be too wide."], "structure": {"cell": {"a": 7.179, "c": 4.258}, "sites": [["Rb", "2e", 0, 0.5, 0.5], ["Pd", "1a", 0, 0, 0], ["Cl", "4j", 0.2284, 0.2284, 0]], "relaxed_in": "r²SCAN+rVV10", "starting_structure": "a calculated one from the Materials Project"}, "values": {"mean_charges_e": {"Rb": 0.86, "Pd": 0.64, "Cl": -0.59}, "mean_basin_volumes_Å3": {"Rb": 26.7, "Pd": 22.2, "Cl": 31.3}}, "ground_state": {"method": "r²SCAN+rVV10", "program": "our DFT code", "energy_above_hull_meV_per_atom": 0, "magnetic_order": "none"}, "notes_on_the_results": {"notes": ["The basins leave out 8% of the cell, where the density is under 0.001 electrons per bohr³."]}, "run_times": {"this_property": ["Our DFT code, r²SCAN+rVV10 single point with Bader charges (7 atoms, 180 k-points): 16 s on 4 vCPUs (Intel Xeon)."]}}